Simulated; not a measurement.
{"series": "dissociative adsorption, as the site changes (reaction: SiH₂Cl₂(g) → SiH₂Cl* + Cl*; crystal: 4H-SiC; face: (0001) with bilayer steps; cover of the other sites: H)", "what_changes": "the site", "about": "These values are gathered from the members' own records, and the series may have further members that aren't given here. A pair of members is compared in the methods that have both. The methods disagree on it if two put it in opposite orders, each by more than any stated margin, and it's otherwise too close to tell if one is within that margin. Signs are counted likewise. A percentage is null where the mean size is within the margin. Agreement between methods doesn't show that they're right.", "quantities": [{"quantity": "the adsorption energy, in eV", "methods_and_checks": ["Plane-wave PAW DFT on slabs in the DFT code, with no zero-point terms. A learned potential proposed the structures, r²SCAN+rVV10 converged them, and any other method is a single point on those. This sort of step missed our check against measurements. Against 3 measured activation energies of hydrides' and HCl's sticking on Si(001) and Ge(001), with zero-point terms added and the lowest of our mechanisms for each, r²SCAN+rVV10 was off by 0.33 eV on average (98% of their mean size), and too low in each. On the same structures the error was 0.26 eV (77%) in HSE06-D3(BJ), 0.21 eV (62%) in rev-vdW-DF2, 0.19 eV (57%) in RPBE. An apparent activation energy of sticking is only a rough measure of the saddle's energy from the gas. RPBE has no dispersion term, so can put a state that dispersion binds, as it does a large adsorbed molecule, far too high. The methods' agreement is therefore also counted without it."], "members": [{"member": "at an atom of a step's edge and a top atom bonded to it (bare C and bare Si)", "r²SCAN+rVV10": -0.66, "HSE06-D3(BJ)": -0.82, "rev-vdW-DF2": -0.61, "RPBE": 0.13, "ωB97M-V": -0.78}, {"member": "at an atom of a step's edge and the lower terrace's nearest (bare C and bare Si)", "note": "Its own record lists a doubt. Its reaction energy is for the product in which SiH₂Cl goes to the C atom and Cl to the Si atom, and its other values are for a path on which SiH₂Cl goes to the Si atom and Cl to the C atom.", "r²SCAN+rVV10": -0.36, "HSE06-D3(BJ)": -0.71, "rev-vdW-DF2": -0.51, "RPBE": 0.41}, {"member": "at two neighbouring atoms of a step's edge (bare C and bare C)", "r²SCAN+rVV10": -0.33, "HSE06-D3(BJ)": -0.49, "rev-vdW-DF2": -0.34, "RPBE": 0.2, "ωB97M-V": -0.42}], "agreement": {"margin": 0.03, "all methods but RPBE": {"on_each_member's_sign": {"agree": 3, "disagree": 0}, "on_each_pair's_order": {"agree": 2, "disagree": 0, "too_close_to_tell": 1}}, "all methods": {"on_each_member's_sign": {"agree": 0, "disagree": 3}, "on_each_pair's_order": {"agree": 2, "disagree": 1}}, "HSE06-D3(BJ) against r²SCAN+rVV10": {"on_each_member's_sign": {"agree": 3, "disagree": 0}, "on_each_pair's_order": {"agree": 2, "disagree": 0, "too_close_to_tell": 1}, "mean_difference": -0.223, "mean_absolute_difference_as_percent_of_the_mean_size": 49.6, "mean_absolute_difference_in_changes_between_members_as_percent_of_their_mean_size": 57.6}, "rev-vdW-DF2 against r²SCAN+rVV10": {"on_each_member's_sign": {"agree": 3, "disagree": 0}, "on_each_pair's_order": {"agree": 2, "disagree": 0, "too_close_to_tell": 1}, "mean_difference": -0.0367, "mean_absolute_difference_as_percent_of_the_mean_size": 15.6, "mean_absolute_difference_in_changes_between_members_as_percent_of_their_mean_size": 60.6}, "ωB97M-V against r²SCAN+rVV10": {"on_each_member's_sign": {"agree": 2, "disagree": 0}, "on_each_pair's_order": {"agree": 1, "disagree": 0}, "mean_difference": -0.105, "mean_absolute_difference_as_percent_of_the_mean_size": 21.2, "mean_absolute_difference_in_changes_between_members_as_percent_of_their_mean_size": 9.1}, "RPBE against r²SCAN+rVV10": {"on_each_member's_sign": {"agree": 0, "disagree": 3}, "on_each_pair's_order": {"agree": 2, "disagree": 0, "too_close_to_tell": 1}, "mean_difference": 0.697, "mean_absolute_difference_as_percent_of_the_mean_size": 154.8, "mean_absolute_difference_in_changes_between_members_as_percent_of_their_mean_size": 78.8}}}, {"quantity": "the reaction energy, in eV", "methods_and_checks": ["Plane-wave PAW DFT on slabs in the DFT code, with no zero-point terms. A learned potential proposed the structures, r²SCAN+rVV10 converged them, and any other method is a single point on those. This sort of step missed our check against measurements. Against 3 measured activation energies of hydrides' and HCl's sticking on Si(001) and Ge(001), with zero-point terms added and the lowest of our mechanisms for each, r²SCAN+rVV10 was off by 0.33 eV on average (98% of their mean size), and too low in each. On the same structures the error was 0.26 eV (77%) in HSE06-D3(BJ), 0.21 eV (62%) in rev-vdW-DF2, 0.19 eV (57%) in RPBE. An apparent activation energy of sticking is only a rough measure of the saddle's energy from the gas. RPBE has no dispersion term, so can put a state that dispersion binds, as it does a large adsorbed molecule, far too high. The methods' agreement is therefore also counted without it."], "members": [{"member": "at an atom of a step's edge and a top atom bonded to it (bare C and bare Si)", "r²SCAN+rVV10": -2.78, "HSE06-D3(BJ)": -3.1, "rev-vdW-DF2": -2.62, "RPBE": -1.55, "ωB97M-V": -2.99}, {"member": "at an atom of a step's edge and the lower terrace's nearest (bare C and bare Si)", "note": "Its own record lists a doubt. Its reaction energy is for the product in which SiH₂Cl goes to the C atom and Cl to the Si atom, and its other values are for a path on which SiH₂Cl goes to the Si atom and Cl to the C atom.", "r²SCAN+rVV10": -2.88, "HSE06-D3(BJ)": -3.4, "rev-vdW-DF2": -2.85, "RPBE": -1.64}, {"member": "at two neighbouring atoms of a step's edge (bare C and bare C)", "r²SCAN+rVV10": -1.55, "HSE06-D3(BJ)": -2.09, "rev-vdW-DF2": -1.8, "RPBE": -0.49, "ωB97M-V": -2.15}], "agreement": {"margin": 0.03, "all methods but RPBE": {"on_each_member's_sign": {"agree": 3, "disagree": 0}, "on_each_pair's_order": {"agree": 3, "disagree": 0}}, "all methods": {"on_each_member's_sign": {"agree": 3, "disagree": 0}, "on_each_pair's_order": {"agree": 3, "disagree": 0}}, "HSE06-D3(BJ) against r²SCAN+rVV10": {"on_each_member's_sign": {"agree": 3, "disagree": 0}, "on_each_pair's_order": {"agree": 3, "disagree": 0}, "mean_difference": -0.46, "mean_absolute_difference_as_percent_of_the_mean_size": 19.1, "mean_absolute_difference_in_changes_between_members_as_percent_of_their_mean_size": 16.5}, "rev-vdW-DF2 against r²SCAN+rVV10": {"on_each_member's_sign": {"agree": 3, "disagree": 0}, "on_each_pair's_order": {"agree": 3, "disagree": 0}, "mean_difference": -0.02, "mean_absolute_difference_as_percent_of_the_mean_size": 6.1, "mean_absolute_difference_in_changes_between_members_as_percent_of_their_mean_size": 30.8}, "ωB97M-V against r²SCAN+rVV10": {"on_each_member's_sign": {"agree": 2, "disagree": 0}, "on_each_pair's_order": {"agree": 1, "disagree": 0}, "mean_difference": -0.405, "mean_absolute_difference_as_percent_of_the_mean_size": 18.7, "mean_absolute_difference_in_changes_between_members_as_percent_of_their_mean_size": 31.7}, "RPBE against r²SCAN+rVV10": {"on_each_member's_sign": {"agree": 3, "disagree": 0}, "on_each_pair's_order": {"agree": 3, "disagree": 0}, "mean_difference": 1.18, "mean_absolute_difference_as_percent_of_the_mean_size": 49.0, "mean_absolute_difference_in_changes_between_members_as_percent_of_their_mean_size": 13.5}}}]}